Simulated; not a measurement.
{"formula": "TiIrGa5", "space_group": "P4/mmm", "property": "electric field gradients and quadrupole couplings", "method": {"name": "r²SCAN", "program": "dft", "known_error": "These runs use's own PAW data, which differ from the ground state's."}, "notes": ["The gradients are for atoms at rest. Vzz is the tensor's principal value of largest size. A coupling is the size of eQVzz/h, for the isotope's tabulated quadrupole moment Q (Stone, IAEA, INDC(NDS)-0833, 2021). A site's number counts its element's sites in the structure's order.", "Spin–orbit coupling is left out, which can move the gradients at and beside Ir. In our tests it moved some heavy elements' by next to nothing, and Bi's in Bi₂Se₃ by over half."], "caution": "Some of these results are doubtful; see the notes after them.", "structure": {"cell": {"a": 4.171, "c": 6.502}, "sites": [["Ti", "1a", 0, 0, 0], ["Ir", "1b", 0, 0, 0.5], ["Ga", "1c", 0.5, 0.5, 0], ["Ga", "4i", 0, 0.5, 0.2852]], "relaxed_in": "r²SCAN", "starting_structure": "a calculated one from the Alexandria database"}, "values": {"sites": {"Ti": {"Vzz_1e21_V_per_m2": -2.08, "asymmetry": 0.0, "isotope": "49Ti", "quadrupole_coupling_size_MHz": 12.4, "highest_NQR_line_MHz": 2.67}, "Ir": {"Vzz_1e21_V_per_m2": 6.43, "asymmetry": 0.0, "Vzz_axis": "along c", "isotope": "191Ir", "quadrupole_coupling_size_MHz": 127, "highest_NQR_line_MHz": 63.5}, "Ga1": {"Vzz_1e21_V_per_m2": 1.73, "asymmetry": 0.0, "isotope": "69Ga", "quadrupole_coupling_size_MHz": 7.17, "highest_NQR_line_MHz": 3.58}, "Ga2": {"Vzz_1e21_V_per_m2": 12.3, "asymmetry": 0.57, "isotope": "69Ga", "quadrupole_coupling_size_MHz": 51.0, "highest_NQR_line_MHz": 26.9}}}, "ground_state": {"method": "r²SCAN", "program": "dft", "energy_above_hull_meV_per_atom": 43, "magnetic_order": "none"}, "notes_on_the_results": {"notes": ["By Löwdin's projections in the DFT code, Ir's d orbitals hold 8.18 electrons, and dxy + dx²−y² − (dxz + dyz)/2 − dz² is +0.02, with z along the axis of Vzz. These counts move charge from anions to cations, so they compare only between sites with like neighbours, and to about 0.03 electron. A positive imbalance makes Vzz more positive, but uneven p orbitals, which aren't counted, often outweigh it.", "The gradient at Ir is less sure than the known error says.", "At Ti, Ga1 and Ga2, a coarser mesh of k-points may change the gradient by up to a quarter, or by 0.04 × 10²¹ V/m² where it is small."]}, "run_times": {"this_property": ["r²SCAN single point with electric field gradients (7 atoms, 3,528 k-points): 67 s on 4 vCPUs (Intel Xeon).", "r²SCAN single point with electric field gradients on a coarser k-mesh as a check (7 atoms, 1,620 k-points): 14 s on 4 vCPUs (Intel Xeon).", "r²SCAN single point (7 atoms, 720 k-points): 15 s on 4 vCPUs (AMD EPYC).", "Together these used 6.4 vCPU-minutes."]}}